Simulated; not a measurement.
{"material": "amorphous SiO₂/largely crystalline HfO₂ with an oxide layer of 75% Ti and 25% W", "family": "dipole layers between amorphous silica and largely crystalline hafnia", "design": {"dopant": "W", "codopant": "Ti", "share": 75}, "added_cations_1e14_per_cm2": {"Ti": 5.44, "W": 1.81}, "method": "Learned potentials made this structure. NEP89 quenched the two films, and PET-MAD relaxed them, and then, with every mass set to 25 u, melted the middle of the stack at 5000 K, held it at 3200 K for 4.5 ps, cooled it to 1400 K in 9 ps and then to 100 K, and relaxed it. r²SCAN at 500 eV (PAW, Γ point, dipole correction) then relaxed it for up to 12 steps, towards 0.12 eV/Å. Atoms tagged 0 stayed where the potentials put them, and those tagged 2 moved as one body. The undoped stacks' and crystalline oxides' values were calculated beforehand in the DFT code, with the same PAW files. A threshold shift is the vacuum step of a blank, which is the same stack with a layer of HfO₂, less this stack's.", "check_against_measurements": "This method missed its check: for six elements, differences between mean shifts were 0.32 V off, where 0.25 was allowed and predicting no change gives 0.44. That supports a large change's direction, and not its size. The other quantities are unchecked. Measured with Ti alone, in other stacks: about +0.25 V for 1 nm of its oxide (Maeng et al., Applied Physics Letters 96, 082905, 2010). No measured shift was compared for W.", "limits": "There is no silicon channel, gate metal or fixed charge, and the layer was put at the interface by hand. The potentials have no explicit long-range electrostatics. PET-MAD's energies favour large dipoles more than r²SCAN's do, so it probably exaggerates differences between layers. The slab's free faces can set its gap. The melt's height is fixed by an assumed volume for each oxide, which the added thickness mostly repeats.", "note": "This is one small glass. Its step scatters from glass to glass by 0.6 to 1.2 V, depending on the layer, so only the mean of many is a prediction. A state's shares are as the DFT code divides it among the atoms, and another division would give other shares.", "zero_of_the_shifts": "The blank only adds HfO₂ to HfO₂, which should shift nothing, yet its vacuum step lies 0.26 ± 0.05 V from that of the stack with no layer, for an unknown cause. So the zero of these shifts is unsure by about that much, and those from the blank were mostly more negative than the measured ones. This layer's mean shift is negative from the blank and positive from the stack with no layer, so the calculation doesn't show which way it moves a threshold.", "threshold_shift_of_all_cells_V": {"mean": -0.244, "standard_error": 0.078, "cells": 125, "mean_from_the_stack_with_no_layer": 0.011}, "r2SCAN": {"vacuum_step_hafnia_less_silica_eV": -1.546, "slab_gap_eV": 3.144, "highest_filled_state_shares": {"Si": 0.0, "O": 0.95, "Hf": 0.05, "Ti": 0.0, "W": 0.0}, "lowest_empty_state_shares": {"Si": 0.01, "O": 0.24, "Hf": 0.03, "Ti": 0.62, "W": 0.11}, "threshold_shift_V": -0.856, "largest_force_left_eV_per_angstrom": 0.651, "dopants": {"Ti": {"effective_coordination_number": 4.28, "oxygen_bond_angstrom": 1.862, "share_of_its_oxygens_on_Si": 0.43, "share_of_its_oxygens_on_Hf": 0.52}, "W": {"effective_coordination_number": 4.72, "oxygen_bond_angstrom": 1.852, "share_of_its_oxygens_on_Si": 0.2, "share_of_its_oxygens_on_Hf": 0.7}}, "Si_O_Si_bridges": 41, "oxygens_on_one_Si": 14, "O_O_bonds": 0}, "structure_from_the_learned_potentials": {"cell_angstrom": [10.5, 10.5, 29.0], "elements": "Si O O O O O Si Si Si O O Si O O O O Si O Si O O Si Si O O O Si O O Si O O Si Si O Si O Si O O Si Si Si O O O O O Si O O O O O O O O O Si O O O Si O Si O Si O O O Si O Hf Hf Hf O O O O O O O O O O O O Hf Hf Hf O O Hf Hf Hf O Hf Hf O Hf Hf O O O O O Hf O O O Hf Hf O Hf O O O Hf O Hf O O O O O O O O Hf O O O O O O Hf Hf Hf O Hf O O O O O O Ti O W Ti O O Ti O Ti Ti O O O O O O O O Ti O O W O O", "tags": "11100010111010010101100000010100011110001100100101010010101101101001010122221122211221111112112221212121112211112111221221111222221221212221112211111111111111111111111111", "positions_angstrom": [[0.228, 7.36, 11.713], [8.719, 5.661, 9.774], [5.677, 9.42, 10.205], [1.648, 9.165, 5.445], [3.771, 7.743, 5.067], [7.476, 1.032, 5.708], [6.318, 3.68, 12.592], [8.667, 5.42, 8.121], [7.275, 5.247, 10.455], [7.332, 2.566, 13.181], [7.086, 3.873, 9.611], [5.131, 8.196, 5.854], [2.897, 9.734, 14.301], [7.151, 5.95, 8.001], [3.136, 3.356, 7.01], [5.924, 6.195, 10.4], [9.757, 3.975, 6.099], [1.467, 7.861, 12.652], [4.71, 3.02, 6.982], [5.418, 3.056, 11.344], [1.873, 4.388, 9.164], [0.182, 9.459, 6.061], [2.316, 7.725, 5.763], [6.136, 0.165, 7.73], [9.752, 8.157, 5.724], [8.655, 4.036, 7.287], [6.038, 0.501, 6.17], [4.525, 10.377, 12.338], [9.465, 2.635, 5.293], [1.923, 4.892, 10.712], [4.958, 1.707, 6.044], [1.26, 6.576, 5.344], [10.224, 6.617, 5.909], [5.396, 9.139, 11.798], [7.82, 4.506, 18.072], [6.015, 2.712, 9.858], [5.973, 1.027, 16.806], [5.891, 5.716, 7.012], [1.317, 1.88, 8.312], [0.708, 3.971, 6.816], [6.67, 10.34, 9.275], [4.425, 6.647, 10.849], [0.189, 0.71, 8.471], [9.818, 6.382, 7.48], [1.661, 3.559, 11.609], [0.458, 9.828, 7.637], [9.933, 0.17, 5.345], [6.737, 1.289, 9.975], [9.016, 1.282, 6.061], [5.245, 4.384, 13.588], [6.062, 6.858, 5.838], [10.387, 0.452, 10.018], [9.345, 1.273, 7.682], [4.539, 5.926, 7.904], [3.615, 7.521, 9.735], [2.402, 7.455, 7.373], [10.324, 8.394, 10.521], [9.585, 5.311, 5.17], [3.652, 0.476, 13.565], [3.419, 5.413, 11.128], [4.741, 8.423, 7.425], [4.561, 7.741, 12.037], [4.765, 7.693, 16.314], [5.104, 2.772, 8.527], [9.435, 9.757, 10.587], [5.697, 9.625, 5.348], [1.774, 3.389, 7.881], [0.771, 5.985, 11.03], [5.662, 4.224, 6.412], [10.483, 2.849, 13.756], [3.788, 7.325, 8.18], [8.149, 9.672, 9.551], [4.362, 4.533, 23.493], [7.863, 9.786, 23.511], [6.112, 1.869, 22.396], [7.862, 0.754, 22.119], [8.351, 3.246, 15.564], [2.15, 4.97, 13.717], [6.114, 8.491, 23.881], [4.364, 3.28, 21.908], [7.866, 8.535, 21.926], [2.63, 9.67, 19.894], [4.62, 1.316, 14.526], [6.11, 5.68, 23.926], [6.109, 0.434, 23.932], [2.737, 3.085, 15.014], [6.606, 1.831, 20.181], [4.186, 4.034, 19.811], [4.082, 8.139, 19.6], [6.435, 6.002, 18.495], [4.888, 10.266, 19.265], [4.362, 0.753, 22.111], [9.343, 4.469, 16.818], [0.733, 6.151, 19.392], [4.362, 9.787, 23.508], [0.862, 0.754, 22.112], [0.862, 4.534, 23.499], [7.995, 3.304, 19.782], [4.365, 8.533, 21.925], [3.915, 4.86, 14.907], [7.861, 4.533, 23.497], [4.43, 5.924, 19.05], [2.612, 0.437, 23.929], [9.413, 9.777, 17.189], [9.379, 7.384, 12.677], [8.141, 7.254, 18.175], [2.614, 7.123, 22.406], [9.609, 3.241, 23.872], [9.911, 4.633, 19.878], [9.577, 2.111, 20.366], [3.161, 0.822, 18.86], [0.652, 9.226, 19.932], [9.615, 8.493, 23.882], [8.044, 8.558, 19.708], [0.896, 0.679, 18.673], [0.612, 8.065, 18.356], [7.863, 6.008, 22.113], [9.612, 1.872, 22.4], [6.233, 4.474, 19.959], [9.614, 7.124, 22.407], [2.614, 5.682, 23.926], [7.793, 0.454, 14.854], [2.134, 4.59, 19.551], [8.338, 8.529, 15.235], [6.161, 7.553, 20.058], [2.614, 3.242, 23.864], [0.858, 3.281, 21.915], [9.614, 0.436, 23.933], [2.612, 1.87, 22.395], [7.862, 3.281, 21.911], [7.12, 9.724, 18.2], [9.612, 5.682, 23.927], [0.864, 6.006, 22.112], [8.277, 1.69, 18.119], [0.863, 8.532, 21.925], [0.741, 3.054, 19.732], [0.862, 9.788, 23.507], [6.113, 7.124, 22.405], [6.111, 3.239, 23.866], [9.814, 7.593, 16.668], [4.66, 3.834, 16.386], [0.052, 2.968, 17.806], [4.364, 6.006, 22.108], [2.612, 8.494, 23.879], [10.157, 1.338, 15.84], [6.752, 8.85, 12.652], [8.4, 8.779, 13.352], [3.676, 7.026, 15.191], [1.696, 3.166, 13.445], [7.186, 9.822, 16.164], [5.666, 8.914, 15.707], [3.061, 1.053, 16.917], [4.412, 2.004, 16.217], [0.295, 5.792, 17.49], [6.241, 0.837, 18.627], [2.177, 8.088, 14.303], [0.831, 8.056, 15.4], [7.333, 4.842, 12.019], [9.349, 10.002, 19.952], [3.985, 8.23, 17.625], [5.703, 6.423, 16.665], [2.477, 1.503, 13.02], [9.111, 10.047, 12.167], [2.567, 2.149, 20.281], [8.626, 2.056, 14.371], [9.074, 6.024, 15.719], [2.391, 7.197, 20.29], [9.893, 1.0, 17.532], [9.754, 7.4, 20.349], [4.556, 2.419, 18.647]]}, "structure_after_r2SCAN": {"cell_angstrom": [10.5, 10.5, 29.0], "elements": "Si O O O O O Si Si Si O O Si O O O O Si O Si O O Si Si O O O Si O O Si O O Si Si O Si O Si O O Si Si Si O O O O O Si O O O O O O O O O Si O O O Si O Si O Si O O O Si O Hf Hf Hf O O O O O O O O O O O O Hf Hf Hf O O Hf Hf Hf O Hf Hf O Hf Hf O O O O O Hf O O O Hf Hf O Hf O O O Hf O Hf O O O O O O O O Hf O O O O O O Hf Hf Hf O Hf O O O O O O Ti O W Ti O O Ti O Ti Ti O O O O O O O O Ti O O W O O", "tags": "11100010111010010101100000010100011110001100100101010010101101101001010122221122211221111112112221212121112211112111221221111222221221212221112211111111111111111111111111", "positions_angstrom": [[0.258, 7.284, 11.53], [8.712, 5.61, 9.773], [5.676, 9.26, 10.067], [1.648, 9.165, 5.445], [3.771, 7.743, 5.067], [7.476, 1.032, 5.708], [6.511, 3.428, 12.538], [8.667, 5.42, 8.121], [7.301, 5.128, 10.474], [7.581, 2.19, 12.71], [7.154, 3.749, 9.623], [5.131, 8.196, 5.854], [2.974, 9.5, 14.152], [7.151, 5.95, 8.001], [3.136, 3.356, 7.01], [5.92, 6.034, 10.418], [9.757, 3.975, 6.099], [1.586, 7.776, 12.34], [4.71, 3.02, 6.982], [5.433, 3.026, 11.338], [1.897, 4.266, 9.23], [0.182, 9.459, 6.061], [2.316, 7.725, 5.763], [6.136, 0.165, 7.73], [9.752, 8.157, 5.724], [8.655, 4.036, 7.287], [6.038, 0.501, 6.17], [4.534, 10.245, 12.171], [9.465, 2.635, 5.293], [1.918, 4.758, 10.772], [4.958, 1.707, 6.044], [1.26, 6.576, 5.344], [10.224, 6.617, 5.909], [5.402, 8.994, 11.656], [8.1, 3.856, 17.486], [6.011, 2.648, 9.85], [6.172, 0.472, 16.463], [5.891, 5.716, 7.012], [1.317, 1.88, 8.312], [0.708, 3.971, 6.816], [6.661, 10.276, 9.245], [4.421, 6.506, 10.835], [0.189, 0.71, 8.471], [9.818, 6.382, 7.48], [1.631, 3.509, 11.803], [0.458, 9.828, 7.637], [9.933, 0.17, 5.345], [6.64, 1.187, 10.01], [9.016, 1.282, 6.061], [5.622, 3.932, 13.806], [6.062, 6.858, 5.838], [10.402, 0.437, 10.013], [9.345, 1.273, 7.682], [4.539, 5.926, 7.904], [3.608, 7.412, 9.744], [2.402, 7.455, 7.373], [10.332, 8.344, 10.37], [9.585, 5.311, 5.17], [3.735, 0.273, 13.48], [3.412, 5.292, 11.158], [4.741, 8.423, 7.425], [4.563, 7.623, 12.003], [4.8, 7.374, 15.923], [5.104, 2.772, 8.527], [9.46, 9.712, 10.527], [5.697, 9.625, 5.348], [1.774, 3.389, 7.881], [0.74, 5.848, 10.945], [5.662, 4.224, 6.412], [10.792, 3.026, 14.317], [3.788, 7.325, 8.18], [8.162, 9.663, 9.513], [4.507, 3.858, 22.984], [8.007, 9.111, 23.002], [6.257, 1.194, 21.887], [8.007, 0.079, 21.61], [8.245, 2.436, 15.199], [2.593, 4.796, 13.825], [6.259, 7.816, 23.372], [4.508, 2.605, 21.399], [8.011, 7.86, 21.417], [2.755, 8.948, 19.493], [4.816, 1.03, 14.388], [6.255, 5.006, 23.417], [6.254, -0.24, 23.423], [3.136, 2.894, 15.135], [6.81, 1.216, 19.726], [4.364, 3.423, 19.151], [4.259, 7.431, 19.209], [6.601, 5.273, 17.883], [5.054, 9.572, 18.952], [4.507, 0.078, 21.602], [9.579, 3.759, 16.048], [0.875, 5.451, 18.864], [4.506, 9.112, 22.999], [1.007, 0.079, 21.603], [1.007, 3.86, 22.99], [8.232, 2.694, 19.227], [4.509, 7.858, 21.416], [4.352, 4.617, 15.079], [8.006, 3.858, 22.988], [4.585, 5.378, 18.568], [2.757, -0.238, 23.42], [9.581, 9.12, 16.83], [9.461, 7.298, 12.525], [8.237, 6.572, 17.662], [2.759, 6.448, 21.896], [9.754, 2.566, 23.363], [10.082, 3.937, 19.393], [9.738, 1.437, 19.845], [3.29, 0.047, 18.435], [0.774, 8.525, 19.432], [9.76, 7.818, 23.373], [8.183, 7.852, 19.239], [1.055, -0.048, 18.174], [0.746, 7.35, 17.857], [8.008, 5.334, 21.604], [9.756, 1.197, 21.891], [6.4, 3.814, 19.35], [9.758, 6.449, 21.898], [2.759, 5.007, 23.417], [7.853, -0.178, 14.383], [2.31, 3.89, 18.947], [8.316, 7.986, 15.001], [6.337, 6.842, 19.585], [2.758, 2.567, 23.355], [1.002, 2.606, 21.406], [9.758, -0.238, 23.424], [2.757, 1.195, 21.886], [8.007, 2.606, 21.402], [7.224, 9.054, 17.776], [9.757, 5.007, 23.418], [1.009, 5.331, 21.603], [8.464, 0.993, 17.632], [1.007, 7.857, 21.416], [0.918, 2.351, 19.223], [1.007, 9.113, 22.998], [6.258, 6.449, 21.896], [6.256, 2.564, 23.356], [9.885, 6.932, 16.204], [4.948, 3.524, 16.718], [0.22, 2.273, 17.291], [4.508, 5.331, 21.599], [2.757, 7.819, 23.37], [10.239, 0.615, 15.267], [6.805, 8.67, 12.404], [8.39, 8.631, 13.216], [3.734, 6.76, 14.842], [1.951, 3.104, 13.632], [7.243, 9.307, 15.892], [5.709, 8.546, 15.32], [3.226, 0.551, 16.522], [4.599, 1.631, 16.126], [0.377, 5.098, 16.96], [6.339, 0.199, 18.298], [2.286, 7.833, 13.997], [0.885, 7.603, 15.007], [7.408, 4.713, 12.035], [9.478, 9.287, 19.555], [4.048, 7.816, 17.259], [5.671, 5.987, 16.136], [2.57, 1.4, 13.105], [9.179, 10.002, 12.114], [2.703, 1.424, 19.77], [8.687, 1.399, 13.943], [9.124, 5.409, 15.174], [2.517, 6.485, 19.79], [10.063, 0.358, 17.009], [9.887, 6.684, 19.826], [4.759, 1.578, 18.257]]}, "run_times": ["melt and quench of 2 cells with the learned potential PET-MAD, 64 runs (170 atoms): 3,708 to 6,446 s each on 4 vCPUs (AMD EPYC).", "r²SCAN relaxation, 128 runs (170 atoms): 111 to 1,023 s each on 16 vCPUs (AMD EPYC, Intel Xeon).", "HSE06 single point, 4 runs (170 atoms): 633 to 946 s each on 16 vCPUs (AMD EPYC, Intel Xeon)."]}